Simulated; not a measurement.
{"step": "Al(CH3CH(CH2)CH3)2* + CoCl2* → Al(CH3CH(CH2)CH3)2Cl* + CoCl*", "abbreviations": {"CH3CH(CH2)CH3": "isobutyl, C4H9"}, "face": "CoAl(110)", "about": "Part of a network of reactions for the thermal atomic layer deposition of CoAl on itself. The slab was cut from the crystal at rev-vdW-DF2's lattice (a = 2.839 Å), and is 6.2 Å thick, with its lowest 50% of atoms held and Al and Co outermost. It's the face that NiAl and RhAl have lowest in rev-vdW-DF2, and its surface energy is 5% above that of CoAl's own lowest, (210), at the middle of the film's range of chemical potentials. In rev-vdW-DF2's tests of this slab with Cl, CO and an adatom, a finer k-mesh than the energies' moved an energy of adsorption by up to 0.02 eV (0.8%), a wider cell (where the site was the same) by 0.006 eV (0.3%), and more held layers by 0.04 eV (1.9%), where the percentages are of those energies' mean size. The clean slab has no moment in rev-vdW-DF2, but r²SCAN+rVV10 has a magnetic state that is 41 meV an atom lower, which isn't used.", "method": "Plane-wave PAW DFT in our DFT code. rev-vdW-DF2 made the structures and vibrations, from starts that learned potentials proposed, and r²SCAN+rVV10, optB88-vdW and RPBE are single points on those structures. optB88-vdW is close kin to rev-vdW-DF2, so their agreement shows little, and RPBE has no dispersion, so it binds large fragments too weakly. A star marks what is adsorbed. Each fragment is alone in its cell on a clean face, where a film that grows is crowded and rough. Energies are electronic, with no zero-point energy unless they say so. The slab is Al56Co56, with its lowest 56 atoms held, in a cell of 1.60 nm² by 25 Å, with a dipole correction. Its k-mesh is 2×2 shifted for structures and 2×2 shifted for energies, which are extrapolated from a Gaussian smearing of 0.2 eV. Each energy had a search for lower electronic states. rev-vdW-DF2's also tested for a magnet, and the other methods have spin only where it found one. Wavenumbers are with the slab held still, so by the reduced mass the stretch of a bond to one of its atoms is too low, by up to about half where that atom is much the lighter. Reactants and products are each at their lowest found, and apart, from runs that aren't among those timed here. For a metal complex that any cycle doses, a whole silane, H2, O2, O3 and N2O, that is only among the forms in which it lands from the gas. Atoms count as bonded within 1.22 times the sum of their covalent radii plus 0.1 Å, and hollows of different stacking aren't told apart.", "search": "The learned potential PET-MAD began 18 scans and 40 guesses with the bonds half made, and refined the lowest, which it also tried at 24 other places. Another learned potential climbed from 32 copies of the lowest tops. DFT tried 4 of the lowest paths, and a lower one may exist. Moves between sites and conformers are taken to be faster than the step. One calculator jumped between all these structures, which is the likely cause of any warning on its trajectory's energy.", "known_errors": ["Against 15 barriers of small molecules on Ru, Rh, Ir and NiAl, derived from measurements (three are those of functionals that match molecular beams, one of them RPBE), the mean absolute error was 0.41 eV (46% of the mean size) in rev-vdW-DF2, 0.50 (55%) in r²SCAN+rVV10, 0.35 (39%) in optB88-vdW and 0.16 (18%) in RPBE. On average rev-vdW-DF2 put the 7 from the gas 0.56 eV (77%) too low, the 5 splittings on the surface 0.29 eV (31%) too low and the 3 recombinations 0.28 eV (22%) too high. In rev-vdW-DF2, 29 differences between them of over 0.2 eV (0.87 on average) were 58% off, and 86% had the right sign. So rev-vdW-DF2 missed our pass mark (0.2 eV and 25%, with differences under 50% off and 85% right in sign). RPBE met it. Trends between faces are barely tested. No measured case had a halogen, a precursor or a large ligand, or was on Mo or a silicide.", "In all 26 whole reactions that were checked against tabulated enthalpies (of metal halides, carbonyls and RuO₄), all four methods put the way from the gaseous precursor to the film too far uphill, by a mean 1.6 to 1.9 eV a molecule (47% to 57% of the mean size). Their spread doesn't show this error, and how it's shared among the steps is unknown.", "A random 162 steps were searched again on PET-MAD alone, about three times as hard and from another seed. In rev-vdW-DF2 its top was over 0.1 eV lower (about 14% of a typical barrier) in 24, and that much higher in 11. Only 10 of the lower ones were converged saddles that lead to the products, and those were at most 0.5 eV lower.", "As a test of the program alone, VASP made r²SCAN+rVV10 single points on the same structures for 1099 steps of smaller fragments without spin. Its barriers differed from our DFT code's by a mean 0.004 eV (0.6% of their mean size), and by at most 0.03."], "outcome": "The top is a saddle that was converged on DFT's forces, with a negative curvature along its mode. DFT relaxations from its two sides gave the structures before and after it. Those could stop at 0.05 eV/Å, so either may be a shelf and no true minimum.", "top_above_the_reactants_eV": {"rev-vdW-DF2": 0.41, "optB88-vdW": 0.36, "RPBE": 0.18}, "reaction_energy_eV": {"rev-vdW-DF2": -0.23, "optB88-vdW": -0.26, "RPBE": -0.66, "signs": "too near zero to tell"}, "rates": {"about": "By transition-state theory, at kT/h over the highest in free energy of the top and the two sides, with no tunnelling, diffusion or count of equivalent paths. Where two fragments meet, a constant is per site, and is to be multiplied by both coverages. The adsorbate's atoms vibrate harmonically on a rigid slab, with imaginary modes and those under 50 cm⁻¹ raised to that, which understates the entropy of what is loosely bound.", "°C": [200, 300, 400], "forward": {"rev-vdW-DF2_zero_point_change_to_the_top_eV": -0.01, "rev-vdW-DF2_prefactor_over_the_top_at_300_°C_per_s": "5.1e+12", "log10_rate_constant_per_s": {"rev-vdW-DF2": [8.4, 9.2, 9.7], "r²SCAN+rVV10": [5.9, 7.1, 8.0], "optB88-vdW": [9.0, 9.7, 10.1], "RPBE": [10.8, 11.2, 11.5], "range": [4.9, 4.1, 3.5], "range_without_RPBE": [3.1, 2.6, 2.1]}}, "backward": {"rev-vdW-DF2_zero_point_change_to_the_top_eV": -0.02, "rev-vdW-DF2_prefactor_over_the_top_at_300_°C_per_s": "1.2e+12", "log10_rate_constant_per_s": {"rev-vdW-DF2": [5.4, 6.6, 7.4], "r²SCAN+rVV10": [5.4, 6.6, 7.4], "optB88-vdW": [5.7, 6.8, 7.6], "RPBE": [3.3, 4.8, 5.9], "range": [2.4, 2.0, 1.7], "range_without_RPBE": [0.3, 0.2, 0.2]}}}, "in_rev-vdW-DF2": {"apart": {"Al(CH3CH(CH2)CH3)2*": "Al to 1 Co", "CoCl2*": "Co to 2 Al and 2 Co; Cl to 1 Co (×2)", "Al(CH3CH(CH2)CH3)2Cl*": "Al to 1 Al and 2 Co; Cl to 1 Co", "CoCl*": "Co to 2 Al and 2 Co"}, "along_the_path": {"before": {"eV_against_the_top_on_the_structures_mesh": -0.35, "parting_Co28–Cl29_Å": 2.14, "forming_Al1–Cl29_Å": 5.47, "bonded": "Al to 1 Al and 1 Co; Co to 2 Al and 2 Co; Cl to 1 Co (×2)"}, "top": {"eV_against_the_top_on_the_structures_mesh": 0.0, "parting_Co28–Cl29_Å": 2.71, "forming_Al1–Cl29_Å": 2.5, "bonded": "Al to 2 Al and 2 Co; Co to 2 Al and 1 Co; Cl to 1 Co (×2)"}, "after": {"eV_against_the_top_on_the_structures_mesh": -0.03, "parting_Co28–Cl29_Å": 3.31, "forming_Al1–Cl29_Å": 2.39, "bonded": "Al to 1 Al and 1 Co; Co to 2 Al and 2 Co; Cl to 1 Co (×2)"}}, "at_the_top": {"bonds_to_the_slab_Å": {"Al1–Co(s)": [2.45, 2.99], "Al1–Al(s)": [2.95, 3.17], "Co28–Al(s)": [2.28, 2.38], "Co28–Co(s)": [2.35], "Cl29–Co(s)": [2.37], "Cl30–Co(s)": [2.36]}, "own_bonds_Å": {"Al1–C2": 2.03, "C2–C5": 1.52, "C5–H6": 1.16, "C5–C7": 1.53, "C5–C11": 1.52, "Al1–C15": 2.01, "C15–C18": 1.53, "C18–C20": 1.53, "C18–C24": 1.53, "Al1–Cl29": 2.5, "Co28–Cl30": 2.23}, "bader_charge_e": -0.85, "bader_charges_e": {"Al1": 2.04, "C2": -0.63, "C5": 0.06, "C7": 0.02, "C11": 0.01, "C15": -0.64, "C18": 0.08, "C20": 0.01, "C24": 0.02, "Co28": -0.27, "Cl29": -0.68, "Cl30": -0.53}, "work_function_eV": {"clean": 5.01, "with_it": 4.79}, "d_band_centre_of_the_bonded_atoms_when_clean_eV": -0.72, "moment_of_the_cell_μB": 3.23, "largest_move_of_a_slab_atom_Å": 0.25, "wavenumbers_cm-1": "14i 45 60 62 67 68 72 78 92 103 110 112 132 139 145 154 172 179 188 196 220 228 238 261 262 276 319 341 379 384 416 425 556 597 606 644 803 808 873 890 932 932 940 945 968 986 1037 1043 1093 1130 1136 1143 1156 1176 1205 1244 1270 1280 1336 1343 1355 1360 1373 1380 1406 1423 1428 1435 1436 1439 1446 1449 2202 2710 2870 2873 2883 2912 2915 2918 2918 2921 2954 2974 2981 2982 2987 2987 2993 2994", "structure_Å": "Al1 0.00 0.00 2.14; C2 -1.40 1.05 3.16; H3 -0.92 1.16 4.15; H4 -2.17 0.26 3.29; C5 -2.09 2.36 2.83; H6 -2.39 2.35 1.71; C7 -3.42 2.54 3.57; H8 -4.11 1.71 3.34; H9 -3.24 2.54 4.66; H10 -3.91 3.48 3.30; C11 -1.18 3.57 3.02; H12 -0.78 3.59 4.05; H13 -1.71 4.52 2.85; H14 -0.31 3.54 2.34; C15 0.80 -1.45 3.28; H16 0.82 -1.02 4.30; H17 1.87 -1.57 2.99; C18 0.13 -2.82 3.33; H19 0.11 -3.24 2.29; C20 -1.32 -2.75 3.81; H21 -1.37 -2.30 4.82; H22 -1.78 -3.75 3.86; H23 -1.94 -2.13 3.14; C24 0.94 -3.83 4.15; H25 1.96 -3.92 3.76; H26 1.00 -3.52 5.20; H27 0.47 -4.83 4.12; Co28 3.03 3.87 1.56; Cl29 2.02 1.47 2.29; Cl30 2.00 5.69 2.34; Al(s) -0.56 1.78 -0.14; Al(s) 1.78 -1.49 -0.01; Co(s) 1.82 0.99 -0.01; Co(s) -0.54 -0.64 -0.17; Al(s) 1.69 3.43 -0.23; Al(s) 4.20 5.15 -0.06; Co(s) 4.12 2.68 -0.14; Co(s) 1.80 5.89 -0.01"}}, "notes": ["Whatever has over nine atoms other than H is in a wider cell than the rest. Each energy is taken against its own cell's clean slab."], "doubts": ["Some of these results are doubtful; see the notes after them."], "notes_on_the_results": {"doubts": ["CoCl2* has a moment, but r²SCAN+rVV10 would make the whole slab a magnet. So that method ran without spin, and its energy includes rev-vdW-DF2's change with spin, of -0.02 eV.", "CoCl* has a moment, but r²SCAN+rVV10 would make the whole slab a magnet. So that method ran without spin, and its energy includes rev-vdW-DF2's change with spin, of -0.49 eV.", "CoCl* had the program's warning on its electronic state: lower energy magnetic state.", "The top has a moment, but r²SCAN+rVV10 would make the whole slab a magnet. So that method ran without spin, and its energy includes rev-vdW-DF2's change with spin, of -0.40 eV.", "The top had the program's warning on its electronic state: unconfirmed state."]}, "run_times": ["a search for a fragment's poses with the learned potential PET-MAD (139 atoms): 1,090 s on 16 vCPUs (AMD EPYC).", "a search for a step's saddles with the learned potential PET-MAD (142 atoms): 2,923 s on 16 vCPUs (AMD EPYC).", "rev-vdW-DF2 search for a saddle and its ends in our DFT code, with the learned potential PET-MAD choosing the steps, 2 runs (142 atoms): 1,634 to 9,219 s each on 16 vCPUs (AMD EPYC).", "rev-vdW-DF2 relaxation of a slab in our DFT code (112 atoms): 90 s on 16 vCPUs (AMD EPYC).", "rev-vdW-DF2 single point on a slab in our DFT code, with a search for lower electronic states, 4 runs (112 to 142 atoms): 39 to 1,687 s each on 16 vCPUs (AMD EPYC, Intel Xeon).", "r²SCAN+rVV10 single point on a slab in our DFT code, with a search for lower electronic states, 2 runs (112 to 142 atoms): 229 to 268 s each on 16 vCPUs (AMD EPYC, Intel Xeon).", "optB88-vdW single point on a slab in our DFT code, with a search for lower electronic states, 2 runs (112 to 142 atoms): 59 to 1,882 s each on 16 vCPUs (AMD EPYC).", "RPBE single point on a slab in our DFT code, with a search for lower electronic states, 2 runs (112 to 142 atoms): 37 to 1,784 s each on 16 vCPUs (AMD EPYC).", "searches for saddles and their ends with a learned potential, and not DFT (142 atoms): 26 s on one shared H100.", "rev-vdW-DF2 force constants of an adsorbate by finite differences in our DFT code, 5 runs (142 atoms): 1,712 to 4,239 s each on 16 vCPUs (AMD EPYC, Intel Xeon)."]}